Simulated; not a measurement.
{"formula": "Tl4PbTe3", "space_group": "I4/mcm", "property": "dielectric response", "method": {"name": "r²SCAN perturbation theory for the field, and r²SCAN+rVV10 finite displacements for the vibrations, at 0 K", "program": "dft", "known_error": "In our tests of r²SCAN on salts of Pb or Bi, without spin–orbit coupling, the electronic permittivity was typically 26% too low where it was over 10 (6 crystals)."}, "notes": ["The indices and the reflectance, at normal incidence, hold well below the gap and above the vibrations, and the polarisability is by Clausius and Mossotti's relation. A single permittivity is a mean over directions, and the single index and the reflectance follow from the mean electronic permittivity. The principal indices are listed lowest first, and the birefringence is their spread.", "Tensors have x along a and y in the plane of a and b, and a Born tensor is that of the atom at its site's listed position, with a row for each direction of the field. An element's sites are numbered in the structure's order.", "The listed frequencies are harmonic, at Γ and transverse, with each degenerate set given once, and a negative one is imaginary. Stability away from Γ wasn't calculated.", "The remaining notes are on the crystal's structure and ground state.", "The ground state's two gaps alone don't show whether spin–orbit coupling has inverted the bands.", "Without spin–orbit coupling, the gap in r²SCAN+rVV10 of a compound of Pb, Bi or Po can be far wider than the real one, as it is in PbTe and Bi₂Te₃.", "With spin–orbit coupling a gap in r²SCAN+rVV10 is usually too narrow, unless the bands are inverted, so it needn't be nearer the real one than the gap without."], "caution": "Some of these results are doubtful; see the notes after them.", "structure": {"cell": {"a": 8.87, "c": 13.137}, "sites": [["Tl", "16l", 0.146, 0.646, 0.1605], ["Pb", "4c", 0, 0, 0], ["Te", "4a", 0, 0, 0.25], ["Te", "8h", 0.3356, 0.8356, 0]], "relaxed_in": "r²SCAN+rVV10", "starting_structure": "a measured one from the Crystallography Open Database"}, "values": {"static_permittivity": null, "electronic_permittivity": 19.1, "ionic_permittivity": null, "refractive_index": 4.37, "principal_refractive_indices": [4.357, 4.357, 4.388], "birefringence": 0.03, "reflectance_below_the_gap": 0.394, "electronic_polarisability_Å3_per_formula_unit": 52.9, "static_permittivity_tensor": null, "electronic_permittivity_tensor": [[19.0, 0, 0], [0, 19.0, 0], [0, 0, 19.3]], "born_charges_e": [{"site": "Tl", "mean": 2.43, "tensor": [[2.55, -0.33, 0.07], [-0.33, 2.55, 0.07], [0.01, 0.01, 2.18]]}, {"site": "Pb", "mean": 5.07, "tensor": [[4.61, 0.55, 0], [-0.55, 4.61, 0], [0, 0, 5.99]]}, {"site": "Te1", "mean": -5.25, "tensor": [[-4.4, 0, 0], [0, -4.4, 0], [0, 0, -6.94]]}, {"site": "Te2", "mean": -4.76, "tensor": [[-5.21, 0.48, 0], [0.48, -5.21, 0], [0, 0, -3.88]]}], "infrared_active_frequencies_cm-1": [-16, 24, 38, 39, 43, 47, 50, 63, 65, 79, 93], "permittivity_that_each_adds": null, "other_optical_frequencies_cm-1": [19, 23, 25, 28, 35, 38, 41, 44, 49, 54, 62, 63, 66, 71, 75, 82, 82, 86, 91, 99, 102, 102], "highest_polar_longitudinal_frequency_cm-1": 107}, "ground_state": {"method": "r²SCAN+rVV10", "program": "dft", "energy_above_hull_meV_per_atom": 0, "magnetic_order": "none"}, "notes_on_the_results": {"notes": ["The least direct gap is only 0.36 eV in r²SCAN+rVV10, whose gaps are usually too narrow, and spin–orbit coupling is left out, so the electronic permittivity and the figures that follow from it may be far off.", "The static permittivity is too unsure to count as a result. A polar vibration, at 16i cm⁻¹, is too near zero to tell whether the crystal would distort, since for such a vibration a real frequency under 20 cm⁻¹ can't be told from an imaginary one. From the electrons and the real vibrations alone, the static permittivity would be 105 in the plane of a and b and 56.3 along c, with a mean of 89.1. That leaves out a polar vibration that came out imaginary or at zero, so a real crystal's value may be far higher for a field along that vibration's dipole.", "The lowest optical vibration's kinetic energy is 70% Pb and 27% Te, and the highest one's 87% Te and 13% Tl.", "By site, the lowest vibration's kinetic energy is 70% Pb and 25% Te1.", "Spin–orbit coupling more than halves the gap in r²SCAN+rVV10, so these values, which leave it out, may be far off.", "The structure's symmetry forbids piezoelectricity."]}, "run_times": {"this_property": ["r²SCAN+rVV10 finite-difference Γ-point phonons with their ground state, 2 runs (16 atoms): 90 s (75 k-points) and 13 min (7×7×7 k-mesh) on 16 vCPUs.", "r²SCAN DFPT permittivity and Born charges with their ground state (16 atoms, 75 k-points, further k-points of its own for the field's response): 1.8 min on 16 vCPUs (AMD EPYC).", "Together these used 4.5 vCPU-hours."]}}